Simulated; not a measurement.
{"material": "amorphous Si₆₇H₂₀N₇C₆ at 2.205 g/cm³", "nominal_atomic_percent": {"C": 6.0, "H": 20.0, "N": 7.0, "Si": 67.0}, "how_its_cells_were_made": "Learned potentials (NEPs) cooled 6 melts of about 117 atoms (starting temperature 2400 to 2600 K) at 5.2 to 21 K/ps, at the stated density. Of several coolings of each, the amorphous one of lowest energy was annealed by the learned potential PET-MAD. The amorphous ones were 6 from NEP89. VASP, in r²SCAN+rVV10 without spin, then relaxed each glass's atoms at 0 K. Springs hindered gas molecules from forming while it was hot. The density is an input. So fast a quench leaves far more dangling bonds than a real film has, and the composition may really crystallise or unmix.", "caution": "Some of these results are doubtful; see the notes after them.", "remarks": ["Some of these results are doubtful; see the notes after them."], "cells": 6, "density": {"method": "It's an input.", "g_per_cm3": 2.2}, "pressure": {"method": "The static pressure at that density, in r²SCAN+rVV10 by our DFT code.", "known_error": "It was within 1.5 GPa of VASP's in 19 films. It depends on the quench, and isn't a prediction of a deposited film's stress.", "gpa": 1.0}, "thermal_conductivity": {"method": "Calculated by the harmonic theory of Allen and Feldman, in r²SCAN+rVV10 without spin, by our plane-wave PAW DFT code. That relaxed each cell's atoms again at its volume, to 0.003 eV/Å, and found its force constants by perturbation theory, at 500 eV and the k-point (¼, ¼, ¼). They were interpolated to 4×4×4 wavevectors. The long-ranged forces of the Born charges are left out in every cell, where the filled and empty levels at that k-point, which may be a defect's, lie within 0.5 eV, and the levels there are smeared by 0.05 eV. A mode's diffusivity sums its couplings to the others by the heat flux, and we gave that sum's delta function a Gaussian's standard deviation of 1.1 to 1.2 meV, which is four spacings of the lower half of the modes. The modes have Bose–Einstein statistics, and the structure is frozen at every temperature. Anharmonicity, the long free paths of sound waves, any electrons' heat and a film's interfaces are left out.", "known_error": "It failed its check, and can read far too low. For 17 films of silicon nitride, silicon and carbon at room temperature, it gave a median 0.7 of the measured value, and 0.4 to 1.0 for eight in ten. It told them apart no better than one constant does. Hydrogenated silicon came out at a third of the measured value, and a bulk diamond-like carbon at under a tenth. Three carbon films read 0.8 to 1.5 at room temperature, and 0.4 to 0.9 at 100 K.", "numerical_tests": "In tests on ten networks' cells, more k-points moved the value at 300 K by 1% or less, and the Born charges' forces by up to 3%. Twice the atoms raised silicon's by 11%. VASP's force constants, with our own sum, agreed within about 1% in one cell.", "cautions": ["Some of these results are doubtful; see the notes after them."], "at_300_k_w_per_m_k": 0.616, "its_standard_error_over_the_cells": 0.01, "by_cell_at_300_k_w_per_m_k": {"1": 0.581, "2": 0.638, "3": 0.622, "4": 0.634, "5": 0.633, "6": 0.586}, "thermal_diffusivity_at_300_k_mm2_per_s": 0.351, "by_temperature_w_per_m_k": {"100 K": 0.366, "150 K": 0.482, "200 K": 0.549, "250 K": 0.59, "300 K": 0.616, "400 K": 0.644, "500 K": 0.659, "600 K": 0.668}, "notes_on_the_results": {"cautions": ["In cells 2, 3, 4, 5 and 6, halving or doubling the Gaussian changes the value at 100 K by 11 to 16%."]}}, "minimum_thermal_conductivity": {"method": "Cahill and Pohl's formula, for comparison, with the speeds of sound from Voigt's averages of VASP's r²SCAN+rVV10 elastic constants. For those a learned potential proposed how the ions follow a strain.", "known_error": "For 17 films, the value at 300 K was a median 0.75 of the measured one, and 0.55 to 1.5 for eight in ten. It told them apart no better than one constant does.", "longitudinal_and_transverse_speeds_km_per_s": [7.38, 4.23], "at_300_k_w_per_m_k": 1.1, "at_high_temperature_w_per_m_k": 1.4}, "thermodynamics": {"method": "Our harmonic sums over the same r²SCAN+rVV10 modes of our DFT code, at constant volume.", "known_error": "They weren't checked against measurements. They leave out anharmonicity, expansion, the glass transition and the configurational entropy.", "heat_capacity_j_per_g_k": {"100 K": 0.305, "150 K": 0.481, "200 K": 0.618, "250 K": 0.72, "300 K": 0.796, "400 K": 0.899, "500 K": 0.964, "600 K": 1.01}, "vibrational_entropy_at_300_k_j_per_k_and_mole_of_atoms": 16.2, "zero_point_energy_mev_per_atom": 109.0}, "vibrations": {"method": "Our sums over the same harmonic r²SCAN+rVV10 modes and Allen–Feldman diffusivities of our DFT code, with the cells pooled. A participation ratio is 1 where all atoms share a mode's energy equally.", "known_error": "They weren't checked against measurements. In four cells of various glasses, VASP's wavenumbers agreed within about 5 cm⁻¹ (root mean square). So small a cell describes the lowest band poorly, and overstates a localised mode's participation ratio.", "columns": ["per cent of the modes", "their mean diffusivity in mm²/s", "per cent of the conductivity at 300 K", "their mean participation ratio at Γ"], "by_wavenumber_per_cm": {"0 to 200": [23.7, 0.61, 60.3, 0.42], "200 to 400": [25.6, 0.34, 31.9, 0.37], "400 to 600": [25.5, 0.101, 7.6, 0.22], "600 to 800": [7.8, 0.015, 0.2, 0.04], "800 to 1000": [5.1, 0.013, 0.1, 0.04], "1000 to 1200": [1.3, 0.002, 0.0, 0.03], "1200 to 1400": [2.0, 0.004, 0.0, 0.04], "1400 to 1600": [2.2, 0.003, 0.0, 0.04], "2000 to 2200": [1.9, 0.001, 0.0, 0.01], "2200 to 2400": [0.8, 0.001, 0.0, 0.01], "2800 to 3000": [0.6, 0.0, 0.0, 0.02], "3000 to 3200": [3.2, 0.002, 0.0, 0.03]}}, "notes_on_the_results": {"caution": ["Some or all of this glass's cells have partly unmixed, into domains about as wide as a cell. So the values can depend on the cell's size, and needn't be a uniform glass's."], "remarks": ["The cells together hold free molecules, which a real film might lose: 2 C2H6, 4 CH4."]}, "run_times": ["r²SCAN+rVV10 relaxation, perturbation theory and Allen–Feldman sums in our DFT code, 6 runs (113 to 119 atoms): 1,441 to 2,024 s each on 16 vCPUs (AMD EPYC)."]}